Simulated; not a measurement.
{"formula": "AlSiP", "space_group": "R3m", "property": "elastic stiffness", "method": {"name": "r²SCAN, from the stresses under strains of about 1% with the atoms relaxed, at 0 K", "program": "dft", "known_error": "In our tests of r²SCAN on semiconductors and insulators without moments, the bulk modulus was typically 6% from the measured one (167 crystals), and the shear modulus 4%, mostly too high (57)."}, "notes": ["The constants are the independent ones, in Voigt's notation, with x along a and y in the plane of a and b.", "The first three moduli are a polycrystal's, as Hill's means of Reuss's and Voigt's bounds, and they give the sound speeds and the Debye temperature. The hydrostatic bulk modulus is a single crystal's, in the limit of zero pressure. The minimum conductivity is Cahill's estimate of what vibrations alone would carry in the same solid fully disordered, at high temperature, and isn't the crystal's.", "An elastically stable crystal can still have unstable vibrations.", "The remaining notes are on the crystal's structure and ground state.", "The gap in r²SCAN is typically 20 to 30% too narrow, by our tests."], "structure": {"cell": {"a": 3.856, "c": 28.693}, "sites": [["Al", "3a", 0, 0, 0], ["Al", "3a", 0, 0, 0.4445], ["Si", "3a", 0, 0, 0.2194], ["Si", "3a", 0, 0, 0.9133], ["P", "3a", 0, 0, 0.1397], ["P", "3a", 0, 0, 0.3623]], "relaxed_in": "r²SCAN", "starting_structure": "a calculated one from the Alexandria database"}, "values": {"bulk_modulus_GPa": 90.6, "shear_modulus_GPa": 55.3, "young_modulus_GPa": 138, "poisson_ratio": 0.25, "elastically_stable": true, "elastic_constants_GPa": {"C11": 171, "C12": 56.5, "C13": 40.7, "C33": 197, "C44": 45.4, "C14": 3.8}, "density_g_per_cm3": 2.32, "hydrostatic_bulk_modulus_GPa": 90.6, "bulk_modulus_bounds_GPa": [90.6, 90.6], "shear_modulus_bounds_GPa": [54.1, 56.4], "universal_anisotropy_index": 0.21, "bulk_over_shear_modulus": 1.64, "young_moduli_along_x_y_z_GPa": [148, 148, 182], "linear_compressibilities_along_x_y_z_per_TPa": [3.76, 3.76, 3.53], "longitudinal_sound_speed_km_per_s": 8.41, "transverse_sound_speed_km_per_s": 4.88, "mean_sound_speed_km_per_s": 5.42, "debye_temperature_K": 589, "minimum_lattice_thermal_conductivity_W_per_m_K": 1.3}, "ground_state": {"method": "r²SCAN", "program": "dft", "energy_above_hull_meV_per_atom": 61, "magnetic_order": "none"}, "run_times": {"this_property": ["r²SCAN relaxation in a fixed cell for the elastic constants, 4 runs (6 atoms, 169 k-points): from 9 s (4 steps) to 18 s (5 steps) on 4 vCPUs, summing to 56 s."]}}